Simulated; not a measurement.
{"formula": "YScInAl", "space_group": "F-43m", "property": "Bader charges", "method": {"name": "r²SCAN, with Bader's analysis of the density", "program": "our DFT code", "known_error": "In our tests on over 100 crystals, our DFT code's and VASP's mean charges of an element differed by 0.01 e in the median, and by about 0.3 e at most, in perchlorates, where our DFT code's match a calculation with all the electrons."}, "notes": ["A Bader charge is not an oxidation state: in a salt it's usually smaller, and in an alloy it also counts how the atoms share the space.", "Our own script averages the atoms' charges, and gives any maximum of the density on a bond between two like atoms of a non-metal or metalloid to those atoms.", "Electrons between the atoms, as in an electride, count as an atom's unless the density has a maximum there."], "values": {"mean_charges_e": {"Y": 1.34, "Sc": 1.32, "In": -1.4, "Al": -1.27}, "mean_basin_volumes_Å3": {"Y": 17.4, "Sc": 13.8, "In": 31.5, "Al": 28.9}}, "structure": {"cell": {"a": 7.156}, "sites": [["Y", "4a", 0, 0, 0], ["Sc", "4b", 0.5, 0.5, 0.5], ["In", "4c", 0.25, 0.25, 0.25], ["Al", "4d", 0.75, 0.75, 0.75]], "relaxed_in": "r²SCAN", "starting_structure": "a calculated one from the Alexandria database"}, "ground_state": {"method": "r²SCAN", "program": "our DFT code", "energy_above_hull_meV_per_atom": 95, "magnetic_order": "none"}, "run_times": {"this_property": ["Our DFT code, r²SCAN single point with Bader charges (4 atoms, 13×13×13 k-mesh): 16 s on 4 vCPUs (Intel Xeon)."]}}